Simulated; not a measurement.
{"formula": "Cu6CrO8", "space_group": "Fm-3m", "property": "electric field gradients and quadrupole couplings", "method": {"name": "r²SCAN+U (U = 3 eV on Cu and 1 eV on Cr)", "program": "dft", "known_error": "In our tests on 74 crystals, none a known magnet or with a U, 83 quadrupole couplings lay typically 10% from the measured ones, but small ones can be far off, and in four salts with nearly degenerate d orbitals Fe's Mössbauer splittings were mostly 1.6 to 3 times too large."}, "notes": ["The gradients are for atoms at rest. Vzz is the tensor's principal value of largest size. A coupling is the size of eQVzz/h, for the isotope's tabulated quadrupole moment Q (Stone, IAEA, INDC(NDS)-0833, 2021).", "The remaining notes are on the crystal's structure and ground state.", "In our tests on ten oxides and oxychlorides of divalent Cu, the gap in r²SCAN with a U missed measured ones by 0.4 eV on average, and was from 1.0 too narrow to 0.4 too wide.", "r²SCAN+U can choose the wrong magnetic order, or give one to a crystal that really has none."], "caution": "The crystal's structure or ground state is in some doubt; see the notes after the results.", "values": {"sites": {"Cu": {"Vzz_1e21_V_per_m2": 3.17, "asymmetry": 0.7, "isotope": "63Cu", "quadrupole_coupling_size_MHz": 16.9, "highest_NQR_line_MHz": 9.1}, "Cr": {"Vzz_1e21_V_per_m2": 0.44, "asymmetry": 0.65, "isotope": "53Cr", "quadrupole_coupling_size_MHz": 1.6, "highest_NQR_line_MHz": 0.854}, "O": {"Vzz_1e21_V_per_m2": 1.61, "asymmetry": 0.59, "isotope": "17O", "quadrupole_coupling_size_MHz": 0.997, "highest_NQR_line_MHz": 0.282}}}, "structure": {"cell": {"a": 9.028}, "sites": [["Cu", "24d", 0, 0.25, 0.25], ["Cr", "4a", 0, 0, 0], ["O", "32f", 0.1351, 0.1351, 0.1351]], "relaxed_in": "r²SCAN+U (U = 3 eV on Cu and 1 eV on Cr)", "starting_structure": "a calculated one, made by putting other elements into a structure from the Materials Project or the Crystallography Open Database and relaxing it with the learned potential PET-OMat"}, "ground_state": {"method": "r²SCAN+U", "program": "dft", "energy_above_hull_meV_per_atom": 118, "magnetic_order": "antiferromagnetic"}, "notes_on_the_results": {"notes": ["By Löwdin's projections, Cu's d orbitals hold 9.31 electrons, and dxy + dx²−y² − (dxz + dyz)/2 − dz² is +0.25, with z along the axis of Vzz. These counts move charge from anions to cations, so they compare only between sites with like neighbours, and to about 0.03 electron. A positive imbalance makes Vzz more positive, but uneven p orbitals, which aren't counted, often outweigh it.", "The gradients are those of the magnetic state, whose order, uneven filling of the orbitals or slight distortion can give a site a gradient or an asymmetry that the structure's symmetry forbids. Where it makes a site's atoms differ, the largest is given. Vzz runs from +2.88 to +3.17 at Cu and from −0.50 to +1.61 at O. An NQR line leaves out the hyperfine field of that order, which would split it.", "The remaining notes are on the crystal's structure and ground state.", "In its magnetic order, a distortion strains the crystal by up to 0.4% and shifts atoms by up to 0.03 Å, which is averaged out in the structure that is given.", "The electrons with a U may settle in several states, and this is the lowest that a search found in this cell."]}, "run_times": {"this_property": ["r²SCAN+U single point with electric field gradients (30 atoms, 96 k-points, spin-polarised): 3.3 min on 16 vCPUs (Intel Xeon).", "r²SCAN+U single point (30 atoms, 96 k-points, spin-polarised): 1.8 min on 16 vCPUs (AMD EPYC).", "Together these used 81 vCPU-minutes."]}}